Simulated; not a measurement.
{"material": "amorphous Al₅₆Si₃₁Ti₁₃ oxide", "family": "silicate glasses and oxynitrides", "design": {"base": "Al", "second": "Si", "second_percent": 31, "third": "Ti", "third_percent": 13, "fourth": null, "fourth_percent": 0, "nitrogen": 0}, "nominal_atomic_percent": {"Al": 20.59, "O": 63.24, "Si": 11.4, "Ti": 4.78}, "method": "One cell of this glass, which learned potentials quenched from the melt and DFT then relaxed. One cell's values scatter about the glass's. Springs kept the hot anions from pairing. So fast a quench leaves more disorder than a real glass has, and the composition may really crystallise or unmix. VASP then calculated the cells in r²SCAN+rVV10 at one k-point, without spin. A cell counts as relaxed if no force is over 0.15 eV/Å. A learned potential proposes how the ions follow a strain or a field, and directions in which it slides are pinned. That can leave one cell's modulus a fifth too high. The moduli are Voigt's averages, an upper bound. Neighbours are counted within 1.32 times the cation's usual distance to its three nearest anions, and their means are over the cations. The mean bond length averages each kind of bond's median. The formation energy is from the elements' crystals and molecules, whose runs had their own cutoff and k-meshes, with no correction. The electrons' responses are plain r²SCAN's. The spectrum is of independent electrons on a finer mesh, with the empty bands raised by HSE06's shift. Tauc's line is fitted where α is 30,000 to 200,000 per cm, and no gap is given where it ends well below the cells' lowest transitions. The index is at 633 nm, from ε∞ in a finite field, with that spectrum's dispersion.", "check_against_measurements": {"summary": "Against measurements on dense films and bulk glasses of oxides and oxynitrides, this method's mean error, and its root-mean-square error in a change, were: density 1% low and 5% (45 cases); Young's modulus 18% low and 21% (29 cases); index 1% high and 3% (34 cases); dielectric constant κ 3% low and 37% (76 cases); Tauc gap 13% low and 23% (31 cases, and 1 with no value). Over amorphous materials of all sorts, they were 1% high and 2% for 50 bond lengths, and 1% high and 13% for 53 coordination numbers. No formation energy or thermal conductivity was compared.", "properties": {"density": {"bar": "met", "least_change_taken_as_resolved": "12%"}, "Young's modulus": {"bar": "missed, with an error in a change of 21% (23% among films), against a bar of 11% and 64% for predicting no change", "least_change_taken_as_resolved": "26%"}, "refractive index": {"bar": "missed, with an error in a change of 4.1% among films, against a bar of 3.5% and 19% for predicting no change", "least_change_taken_as_resolved": "7%"}, "dielectric constant κ": {"bar": "missed, with an error in a change of 37% (45% among films), against a bar of 15% and 90% for predicting no change", "least_change_taken_as_resolved": "57%"}, "Tauc gap": {"bar": "missed, with an error in a change of 23%, against a bar of 9% and 39% for predicting no change", "least_change_taken_as_resolved": "26%"}, "mean bond length": {"bar": "missed, with an error in a change of 2.7% among films, against a bar of 2% and 22% for predicting no change", "least_change_taken_as_resolved": "4%"}, "mean coordination number": {"bar": "missed, with an error in a change of 13% (15% among films), against a bar of 10% and 69% for predicting no change", "least_change_taken_as_resolved": "17%"}}}, "atoms_in_the_cell": {"Al": 20, "O": 62, "Si": 11, "Ti": 5}, "density_g_per_cm3": 2.922, "youngs_modulus_gpa": 118.353, "mean_coordination": 4.472, "mean_bond_length_angstrom": 1.776, "formation_energy_ev_per_atom": -3.135, "static_dielectric_constant": 8.016, "refractive_index": 1.7, "tauc_gap_ev": 4.397, "bulk_modulus_gpa": 90.347, "shear_modulus_gpa": 46.171, "electronic_dielectric_constant": 2.828, "hse06_gap_between_levels_at_gamma_ev": 4.597, "failures": [], "structure_from_the_learned_potential": {"cubic_cell_side_angstrom": 10.569, "positions_angstrom": {"Al": [[8.545, 6.958, 7.962], [9.739, 9.782, 1.372], [5.099, 7.293, 2.077], [0.559, 9.572, 9.487], [8.126, 0.387, 9.583], [5.446, 0.64, 5.565], [5.504, 4.227, 2.53], [1.048, 6.412, 9.049], [7.942, 6.174, 4.964], [9.8, 6.983, 2.316], [1.882, 10.018, 1.839], [10.158, 4.959, 7.142], [0.827, 2.972, 5.623], [6.3, 9.564, 0.953], [9.26, 8.537, 4.555], [6.006, 8.755, 4.213], [3.72, 2.978, 5.235], [4.234, 1.666, 1.3], [1.122, 8.763, 6.86], [8.648, 2.442, 7.101]], "O": [[4.859, 3.473, 1.078], [2.161, 3.414, 4.391], [0.826, 9.05, 0.732], [7.544, 4.435, 0.15], [3.604, 2.111, 10.26], [1.331, 8.082, 8.536], [9.355, 6.385, 3.909], [9.715, 8.681, 2.839], [5.509, 2.517, 5.607], [8.827, 1.739, 2.809], [3.225, 0.011, 0.799], [4.0, 0.067, 8.764], [8.05, 3.593, 8.234], [6.514, 10.148, 9.705], [3.691, 1.096, 5.067], [3.067, 2.046, 2.5], [2.326, 9.606, 6.069], [1.511, 6.106, 0.074], [8.367, 8.647, 7.657], [0.336, 0.426, 2.168], [9.948, 6.112, 8.594], [2.556, 4.612, 1.968], [4.46, 4.361, 3.978], [5.795, 3.012, 9.257], [0.204, 1.678, 4.634], [6.521, 2.886, 3.223], [0.375, 4.86, 5.448], [7.536, 7.926, 4.745], [6.816, 4.871, 4.834], [7.22, 6.556, 8.994], [8.042, 2.567, 5.491], [5.651, 8.938, 2.511], [5.001, 5.428, 9.884], [2.623, 6.489, 5.004], [1.462, 5.216, 7.746], [3.758, 4.43, 6.394], [0.031, 9.904, 7.636], [6.117, 5.782, 2.01], [8.76, 6.791, 0.973], [5.316, 6.35, 6.771], [0.194, 7.84, 5.569], [1.493, 0.478, 9.452], [5.73, 0.774, 1.487], [0.94, 6.51, 2.6], [6.638, 0.184, 4.235], [5.131, 7.096, 4.021], [2.171, 2.719, 6.808], [7.923, 10.151, 1.569], [3.258, 4.05, 9.0], [0.551, 3.013, 2.401], [7.997, 1.924, 10.298], [5.048, 8.393, 8.44], [6.036, 7.796, 0.482], [8.695, 5.941, 6.527], [10.216, 3.178, 6.995], [4.697, 9.497, 5.128], [9.118, 10.009, 5.47], [8.514, 0.764, 7.804], [5.995, 0.086, 7.129], [9.468, 9.965, 10.122], [2.542, 9.735, 3.414], [3.419, 7.082, 1.706]], "Si": [[9.082, 9.958, 7.056], [4.545, 3.754, 9.981], [7.365, 3.247, 9.642], [10.399, 1.714, 3.084], [6.772, 3.252, 4.848], [5.418, 9.961, 8.439], [2.105, 3.29, 2.763], [3.179, 10.092, 4.832], [2.997, 0.663, 9.844], [2.655, 4.085, 7.54], [2.174, 6.121, 1.514]], "Ti": [[7.193, 1.005, 2.698], [0.905, 6.351, 4.609], [5.447, 6.651, 8.535], [7.167, 6.192, 0.403], [4.424, 5.887, 5.167]]}}, "structure_relaxed_by_dft": {"cubic_cell_side_angstrom": 10.573, "positions_angstrom": {"Al": [[8.532, 6.965, 7.962], [9.736, 9.781, 1.371], [5.102, 7.297, 2.081], [0.552, 9.572, 9.493], [8.125, 0.381, 9.579], [5.446, 0.638, 5.573], [5.511, 4.219, 2.53], [1.055, 6.42, 9.047], [7.934, 6.184, 4.964], [9.803, 6.988, 2.313], [1.875, 10.016, 1.84], [10.163, 4.981, 7.133], [0.831, 2.987, 5.624], [6.303, 9.566, 0.955], [9.265, 8.529, 4.552], [6.0, 8.757, 4.213], [3.72, 2.979, 5.243], [4.232, 1.658, 1.3], [1.118, 8.764, 6.866], [8.662, 2.447, 7.113]], "O": [[4.864, 3.461, 1.081], [2.163, 3.431, 4.397], [0.824, 9.051, 0.729], [7.54, 4.434, 0.162], [3.596, 2.119, 10.258], [1.345, 8.09, 8.54], [9.353, 6.411, 3.915], [9.716, 8.686, 2.837], [5.512, 2.514, 5.608], [8.832, 1.739, 2.826], [3.215, 0.023, 0.807], [4.005, 0.051, 8.789], [8.05, 3.595, 8.241], [6.521, 10.137, 9.708], [3.688, 1.102, 5.074], [3.076, 2.056, 2.507], [2.326, 9.61, 6.083], [1.505, 6.104, 0.071], [8.333, 8.653, 7.656], [0.334, 0.423, 2.167], [9.958, 6.141, 8.58], [2.561, 4.623, 1.969], [4.464, 4.353, 3.977], [5.796, 3.004, 9.261], [0.225, 1.681, 4.635], [6.529, 2.885, 3.227], [0.377, 4.87, 5.44], [7.529, 7.937, 4.746], [6.822, 4.869, 4.828], [7.215, 6.55, 9.002], [8.055, 2.565, 5.502], [5.649, 8.948, 2.513], [5.011, 5.421, 9.898], [2.64, 6.489, 5.013], [1.469, 5.229, 7.742], [3.774, 4.437, 6.402], [0.01, 9.884, 7.645], [6.112, 5.779, 2.007], [8.767, 6.809, 0.964], [5.366, 6.35, 6.75], [0.202, 7.843, 5.574], [1.479, 0.48, 9.45], [5.736, 0.775, 1.479], [0.942, 6.514, 2.605], [6.634, 0.195, 4.235], [5.13, 7.093, 4.011], [2.182, 2.725, 6.804], [7.925, 10.154, 1.573], [3.267, 4.064, 9.004], [0.553, 3.017, 2.395], [8.0, 1.915, 10.305], [5.05, 8.37, 8.445], [6.048, 7.796, 0.49], [8.69, 5.947, 6.525], [10.227, 3.193, 7.001], [4.694, 9.504, 5.129], [9.122, 10.006, 5.464], [8.519, 0.766, 7.805], [5.992, 0.078, 7.137], [9.464, 9.96, 10.125], [2.536, 9.741, 3.415], [3.418, 7.099, 1.695]], "Si": [[9.069, 9.957, 7.05], [4.545, 3.742, 9.992], [7.369, 3.245, 9.654], [10.411, 1.713, 3.084], [6.782, 3.247, 4.854], [5.419, 9.943, 8.447], [2.11, 3.3, 2.767], [3.171, 10.101, 4.839], [2.986, 0.664, 9.846], [2.662, 4.092, 7.545], [2.173, 6.132, 1.512]], "Ti": [[7.196, 1.009, 2.696], [0.923, 6.364, 4.608], [5.444, 6.622, 8.523], [7.167, 6.199, 0.408], [4.443, 5.878, 5.164]]}}, "run_times": ["melt and quench on the learned potential PET-MAD-S 1.6 (with VASP's single points, to correct its pressure), 6 runs (98 to 103 atoms): 8,075 to 8,792 s each on 4 vCPUs (AMD EPYC).", "r²SCAN+rVV10 relaxation in VASP, 6 runs (98 to 103 atoms): 408 to 978 s each on 16 vCPUs (AMD EPYC, Intel Xeon).", "r²SCAN response to a field in VASP, 4 runs (98 atoms): 1,452 to 1,638 s each on 16 vCPUs (AMD EPYC).", "r²SCAN+rVV10 force constants in VASP, 4 runs (98 atoms): 586 to 743 s each on 16 vCPUs (AMD EPYC, Intel Xeon).", "r²SCAN+rVV10 elastic constants in VASP, 6 runs (98 to 103 atoms): 704 to 1,119 s each on 16 vCPUs (AMD EPYC, Intel Xeon).", "HSE06 levels in VASP, 4 runs (98 atoms): 145 to 211 s each on 16 vCPUs (AMD EPYC).", "r²SCAN optical spectrum in VASP, 4 runs (98 atoms): 452 to 644 s each on 16 vCPUs (AMD EPYC, Intel Xeon).", "r²SCAN response to a field in VASP (again, by damped steps, as the Born charges had missed their sum rule) (98 atoms): 1,189 s on 16 vCPUs (Intel Xeon)."]}